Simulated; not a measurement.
{"formula": "Bi(SO3)F", "space_group": "P2_1/m", "property": "Seebeck coefficient against doping and temperature", "of": {"carriers": "electrons"}, "method": {"name": "Boltzmann equation at a constant relaxation time, on HSE06's bands with spin–orbit coupling, as our own script fitted them to its levels and r²SCAN's", "program": "The DFT code and BoltzTraP2 26.3.1", "known_error": "In our only tests with gaps over 1 eV in r²SCAN, on three oxides and TiCoSb, whose gaps reach 2.2 eV, it fell short of all 14 measured coefficients, typically by a third."}, "notes": ["BoltzTraP2 interpolated the bands from 221 k-points that symmetry leaves distinct, and misses further points near the edges by about 1 meV.", "Each mass is that of one parabolic band with as many electrons and the same conductivity or Seebeck coefficient.", "The values without an axis are for grains of all orientations side by side. In so low a symmetry the axes are the conductivity's principal ones, which are found anew at each doping and temperature.", "While one sign of carrier conducts, the coefficient depends on how the relaxation time changes with energy, and not on its length. The second set of values has scattering in proportion to the density of states, which in doped crystals missed measurements by more, nearly always falling short, and sometimes had the wrong sign.", "Doping only moves the Fermi level in the static crystal's bands, which is crude at 10²¹ per cm³. Phonon drag and polarons are left out, and whether the crystal can be so doped or so heated isn't calculated.", "The remaining notes are on the crystal's structure and ground state.", "With spin–orbit coupling a gap in r²SCAN is usually too narrow, so it needn't be nearer the real one than the gap without."], "caution": "Some of these results are doubtful; see the notes after them.", "structure": {"cell": {"a": 4.555, "b": 7.05, "c": 6.488, "beta": 89.46}, "sites": [["Bi", "2e", 0.0908, 0.25, 0.1566], ["S", "2e", 0.8598, 0.25, 0.6674], ["O", "2e", 0.1033, 0.25, 0.5039], ["O", "4f", 0.0569, 0.5838, 0.1866], ["F", "2e", 0.6208, 0.25, 0.1953]], "relaxed_in": "r²SCAN", "starting_structure": "a calculated one, made by putting other elements into a structure from the Materials Project or the Crystallography Open Database and relaxing it with the learned potential PET-OMat"}, "values": {"net_doping_per_cm3": [1e+18, 1e+19, 1e+20, 1e+21], "seebeck_coefficient_microvolt_per_K": {"300 K": [-584, -386, -193, -63], "600 K": [-672, -474, -280, -116], "900 K": [-727, -529, -333, -153]}, "seebeck_coefficient_with_scattering_by_density_of_states_microvolt_per_K": {"300 K": [-554, -356, -164, -29], "600 K": [-628, -430, -235, -79], "900 K": [-682, -484, -289, -122]}, "seebeck_coefficient_by_axis_microvolt_per_K": {"best conducting": {"300 K": [-584, -386, -195, -73], "600 K": [-683, -485, -291, -131], "900 K": [-744, -546, -350, -169]}, "second": {"300 K": [-591, -392, -195, -48], "600 K": [-660, -462, -265, -84], "900 K": [-698, -500, -302, -110]}, "third": {"300 K": [-574, -376, -182, -32], "600 K": [-645, -446, -250, -66], "900 K": [-682, -484, -286, -95]}}, "conductivity_over_relaxation_time_1e18_per_ohm_m_s": {"300 K": [0.023, 0.23, 2.2, 19], "600 K": [0.02, 0.2, 2.0, 18], "900 K": [0.019, 0.19, 1.9, 18]}, "conductivity_over_relaxation_time_by_axis_1e18_per_ohm_m_s": {"best conducting": {"300 K": [0.042, 0.42, 4.0, 37], "600 K": [0.039, 0.39, 3.9, 38], "900 K": [0.039, 0.39, 3.9, 40]}, "second": {"300 K": [0.016, 0.16, 1.6, 12], "600 K": [0.014, 0.14, 1.4, 11], "900 K": [0.012, 0.12, 1.2, 9.4]}, "third": {"300 K": [0.01, 0.1, 0.99, 6.2], "600 K": [0.0082, 0.082, 0.79, 5.3], "900 K": [0.0065, 0.065, 0.62, 4.5]}}, "fermi_level_above_the_conduction_band_bottom_eV": {"300 K": [-0.12, -0.06, 0.01, 0.16], "600 K": [-0.29, -0.17, -0.04, 0.14], "900 K": [-0.48, -0.3, -0.11, 0.12]}, "conductivity_mass_in_electron_masses": {"300 K": [1.2, 1.2, 1.3, 1.5], "600 K": [1.4, 1.4, 1.4, 1.5], "900 K": [1.5, 1.5, 1.5, 1.6]}, "seebeck_mass_in_electron_masses": {"300 K": [2.0, 2.0, 1.9, 2.1], "600 K": [2.0, 2.0, 2.0, 2.1], "900 K": [2.0, 2.0, 2.0, 2.1]}, "highest_power_factor_over_relaxation_time_1e10_W_per_m_K2_s": {"300 K": 8.4, "600 K": 24, "900 K": 41}, "doping_at_that_power_factor_per_cm3": {"300 K": 2e+20, "600 K": 9e+20, "900 K": 1e+21}, "seebeck_coefficient_at_that_power_factor_microvolt_per_K": {"300 K": -152, "600 K": -124, "900 K": -153}, "gap_of_these_bands_eV": 3.56}, "ground_state": {"method": "r²SCAN", "program": "dft", "energy_above_hull_meV_per_atom": 105, "magnetic_order": "none"}, "notes_on_the_results": {"notes": ["The bands are r²SCAN's, corrected by a fit to HSE06's own levels at 44 k-points. Near the edges the fit misses a point that is left out of it by about 1 meV, on average.", "The bands have a gap of 3.56 eV, against a gap of 2.77 eV in r²SCAN with spin–orbit coupling.", "Within 0.3 eV of their bottom, the conduction bands have minima at a point near k = (0.45, 0.48, 0.38) (2 valleys) and at the zone-boundary point k = (0.5, 0, 0.5) (one valley, 0.29 eV higher). Here k is in the reciprocal axes of the conventional cell. Valleys with a barrier of under 15 meV between them count as one.", "The highest power factor is sought among the dopings of 10¹⁷ to 10²¹ per cm³ that give the coefficient the carriers' own sign, and leave the Fermi level within 0.5 eV of the gap. At 900 K it is still rising at one of those limits.", "The remaining notes are on the crystal's structure and ground state.", "Without spin–orbit coupling, a wide gap in r²SCAN of an oxide of Bi is typically within about 10% of the measured edge of absorption."]}, "run_times": {"this_property": ["r²SCAN+SOC single point with band energies, 5 runs (12 atoms, 48 k-points): from 6 s (bands at 11 k-points) to 19 s (bands at 139 k-points) on 16 vCPUs (AMD EPYC), summing to 58 s.", "Gaussian-process model of a hybrid's correction to the bands, 3 runs: 1 to 2 s each on 4 vCPUs (AMD EPYC), summing to 4 s.", "HSE06+SOC single point with band energies, 2 runs (12 atoms, 24 k-points, light settings): 44 s (bands at 18 k-points) and 47 s (bands at 15 k-points) on 16 vCPUs (AMD EPYC).", "BoltzTraP2, band interpolation and Boltzmann transport (12 atoms, 6 bands, 221 irreducible k-points): 6 s on 4 vCPUs (AMD EPYC).", "BoltzTraP2, band interpolation and search for valleys (12 atoms, 6 bands, 221 irreducible k-points): 4 s on 4 vCPUs (AMD EPYC).", "Together these used 41 vCPU-minutes."]}}